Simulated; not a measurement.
{"formula": "C8H6Cl2Cu2N4", "space_group": "P2_1/c", "property": "orbital make-up of the electronic states", "method": {"name": "r²SCAN+rVV10, with Löwdin's projections of the states", "program": "our DFT code", "known_error": "In our tests on 61 crystals, our DFT code and VASP agreed within 0.05 eV on a centre and 1 point on a share nine times in ten, but another choice of orbitals often changes a share by 10 to 60% of itself, and typically moves a centre by 0.1 eV, or by 0.3 for an early metal's d and 0.7 for a metal's p."}, "notes": ["Our DFT code projects the states on free atoms' orbitals, made orthogonal by Löwdin's method, and our own script averages over energy, so counts and shares are approximate.", "A shell's centre is the mean energy of the middle 80% of its filled states, over all its element's atoms, and its marks are the means around their 10% and 90% points. Its count includes its share of the bonds, so a formally empty shell has one too.", "What a shell has below the lowest energy that is counted, as in the 2s bands of N, O and F, is left out, so its count can be short.", "Energies are from the valence-band top, and states are counted down to −12 eV. A shell may have gaps between its marks, so its centre is a mean and needn't be a level. Weight in a distant band can pull a mark far out, and the centre too.", "The shares of the highest filled and the lowest empty state are means over any states that are degenerate with them. Those within 0.3 eV can differ, since a flatter band nearby can outweigh that state.", "The rest of the states lies in shells that aren't named, such as most elements' outer s, or in no orbital, as between the atoms. Most metals' empty p shells aren't projected on, so their neighbours' counts and shares take in part of that weight.", "The remaining notes are on the crystal's structure and ground state.", "r²SCAN binds monovalent Cu in halides too weakly against divalent Cu and the metal, by 0.3 to 0.5 eV for each Cu atom in our tests against measurement. So it makes the real CuCl, CuBr and CuI unstable, and halides with less Cu too stable.", "r²SCAN+rVV10 puts Cu's and Ag's filled d levels too high, so such a compound's gap is typically 0.6 to 1.1 eV too narrow, and can close."], "structure": {"cell": {"a": 6.293, "b": 13.279, "c": 6.542, "beta": 114.44}, "sites": [["Cu", "4e", 0.0338, 0.2291, 0.218], ["C", "4e", 0.1991, 0.5452, 0.254], ["C", "4e", 0.3076, 0.6148, 0.9293], ["C", "4e", 0.3472, 0.0124, 0.6949], ["C", "4e", 0.415, 0.5249, 0.0317], ["N", "4e", 0.1095, 0.6334, 0.1572], ["N", "4e", 0.1573, 0.6654, 0.9852], ["H", "4e", 0.1472, 0.5206, 0.3847], ["H", "4e", 0.3411, 0.6498, 0.7958], ["H", "4e", 0.4053, 0.0839, 0.779], ["Cl", "4e", 0.2762, 0.1838, 0.0522]], "relaxed_in": "r²SCAN+rVV10", "starting_structure": "a measured one from the Crystallography Open Database"}, "values": {"filled_shells": {"Cu 3d": {"electrons_per_atom": 9.6, "centre_eV": -0.98, "lower_mark_eV": -3.5, "upper_mark_eV": -0.1}, "C 2p": {"electrons_per_atom": 2.4, "centre_eV": -6.25, "lower_mark_eV": -9.6, "upper_mark_eV": -3.0}, "N 2p": {"electrons_per_atom": 3.0, "centre_eV": -5.84, "lower_mark_eV": -9.0, "upper_mark_eV": -2.5}, "H 1s": {"electrons_per_atom": 0.6, "centre_eV": -7.22, "lower_mark_eV": -9.5, "upper_mark_eV": -4.7}, "Cl 3p": {"electrons_per_atom": 5.7, "centre_eV": -2.97, "lower_mark_eV": -4.1, "upper_mark_eV": -0.4}}, "shares_within_0.3_eV_of_the_valence_band_top_percent": {"Cu 3d": 69, "Cl 3p": 18, "N 2p": 6, "C 2p": 3, "the rest": 4}, "shares_within_0.3_eV_of_the_conduction_band_bottom_percent": {"C 2p": 46, "N 2p": 36, "Cu 3d": 14, "Cl 3p": 1, "the rest": 3}, "shares_of_the_highest_filled_state_percent": {"Cu 3d": 68, "Cl 3p": 18, "N 2p": 7, "C 2p": 3, "the rest": 4}, "shares_of_the_lowest_empty_state_percent": {"C 2p": 46, "N 2p": 37, "Cu 3d": 14, "Cl 3p": 1, "the rest": 3}}, "ground_state": {"method": "r²SCAN+rVV10", "program": "our DFT code", "energy_above_hull_meV_per_atom": 297, "magnetic_order": "none"}, "notes_on_the_results": {"notes": ["The remaining notes are on the crystal's structure and ground state.", "Its volume ends 5% smaller than in the measured structure from which it began. The calculation leaves out thermal and zero-point expansion."]}, "run_times": {"this_property": ["Our DFT code, r²SCAN+rVV10 single point with density of states (44 atoms, 75 k-points, 500-point k-mesh for the density of states): 90 s on 16 vCPUs (AMD EPYC)."]}}